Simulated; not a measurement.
{"formula": "Ca2Ag9In", "space_group": "R-3m", "property": "relaxed structure and formation energy", "method": {"name": "r²SCAN", "program": "dft", "known_error": "On alloys and other crystals with few anions or none in our tests, it missed measured formation enthalpies by 0.05 eV per atom and volumes by 1.5% on average. Its competing phases and elements may have used any of our builds. Put on one zero, their energies agreed within 0.13 meV per atom in nine of ten, but about one magnetic run in fifty ended in another state."}, "notes": ["A learned potential took the relaxation's first steps, and DFT finished it. No distortion of lower symmetry was looked for, except any that an order of spins or orbitals brings, so the crystal may be unstable against one.", "The hull is built from a list of measured and predicted phases of these elements, in the same method. Most of those were relaxed by a learned potential and then loosely by DFT, which in a few left the potential's cell as it was.", "In our tests the cohesive energies of 22 transition metals missed by 0.4 eV per atom on average, and a compound carries its elements' errors in proportion.", "The states at the Fermi level are averaged over about 0.1 eV.", "A label such as Ag1 counts that element's sites, in the structure's order.", "The formation energy is relative to fcc Ca, fcc Ag and tetragonal In.", "Our list of phases has no other structure of this formula, so none was compared."], "structure": {"cell": {"a": 5.598, "c": 27.671}, "sites": [["Ca", "6c", 0, 0, 0.3644], ["Ag", "3a", 0, 0, 0], ["Ag", "6c", 0, 0, 0.1666], ["Ag", "18h", 0.1649, 0.8351, 0.749], ["In", "3b", 0, 0, 0.5]], "relaxed_in": "r²SCAN", "before_relaxation": {"source": "a calculated one from the Alexandria database", "space_group": "R-3m", "cell": {"a": 5.672, "c": 27.87}, "sites": [["Ca", "6c", 0, 0, 0.3641], ["Ag", "3a", 0, 0, 0], ["Ag", "6c", 0, 0, 0.1667], ["Ag", "18h", 0.1646, 0.8354, 0.749], ["In", "3b", 0, 0, 0.5]]}}, "values": {"formation_energy_eV_per_atom": -0.106, "energy_above_hull_meV_per_atom": 91, "cohesive_energy_eV_per_atom": 2.81, "band_gap_eV": 0.0, "states_at_fermi_level_per_eV_per_atom": 0.31, "unenhanced_sommerfeld_coefficient_mJ_per_K2_per_mol_of_atoms": 0.73, "density_g_per_cm3": 7.73, "volume_Å3_per_atom": 20.86, "magnetic_order": "none", "dimensions_of_bonding": 3, "is_polar": false, "nearest_neighbours_Å": {"Ag–Ag": 2.77, "Ca–Ag": 3.14, "Ag–In": 3.23}, "neighbours": {"Ca": "12 Ag (6 at 3.14, 3 at 3.34 and 3 at 3.52 Å), 3 Ca at 3.66 Å and 1 In at 3.75 Å", "Ag1": "6 Ag at 2.80 Å and 6 Ca at 3.34 Å [icosahedron]", "Ag2": "9 Ag (3 at 2.83, 3 at 2.85 and 3 at 3.23 Å) and 3 In at 3.23 Å", "Ag3": "7 Ag at 2.77 to 2.85 Å, 3 Ca (2 at 3.14 and 1 at 3.52 Å) and 2 In at 3.64 Å [distorted icosahedron]", "In": "18 Ag (6 at 3.23 and 12 at 3.64 Å) and 2 Ca at 3.75 Å"}, "lowest_mixture_of_other_formulas": [{"formula": "Ca2Ag7", "space_group": "Cmcm", "share_of_atoms": 0.562, "formation_energy_eV_per_atom": -0.218, "structure_is_from": "the Materials Project"}, {"formula": "Ag", "share_of_atoms": 0.312}, {"formula": "CaIn2", "space_group": "P6_3/mmc", "share_of_atoms": 0.125, "formation_energy_eV_per_atom": -0.594, "structure_is_from": "the Materials Project"}], "energy_above_that_mixture_meV_per_atom": 91}, "notes_on_the_results": {"notes": ["No lower state came from starting with parallel spins."]}, "run_times": {"relaxation_and_ground_state": ["The learned potential PET-MAD, first guess at the structure, which DFT may not use (12 atoms): 14 s on 4 vCPUs (AMD EPYC).", "r²SCAN single point, 5 runs (12 atoms): from 9 s (196 k-points, light settings) to 30 s (196 k-points, spin-polarised, light settings) on 4 vCPUs, summing to 78 s.", "r²SCAN relaxation, 2 runs (12 atoms): 10 s (196 k-points, 4 steps) and 17 s (392 k-points, 5 steps) on 16 vCPUs (Intel Xeon).", "r²SCAN single point with band energies (12 atoms, 196 k-points, bands at 98 k-points): 13 s on 16 vCPUs (AMD EPYC).", "Together these used 17 vCPU-minutes."]}}